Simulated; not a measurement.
{"formula": "Ag2AuAsS4", "space_group": "I-4", "property": "spin–orbit splittings at the band edges", "method": {"name": "r²SCAN with spin–orbit coupling", "program": "dft", "known_error": "In our tests on 11 semiconductors with no atom heavier than tellurium, r²SCAN's split-off energies were typically 5% under the measured ones (in Carrier and Wei, arXiv:cond-mat/0403409), while its gaps are usually too narrow, and its spin splittings have had only one test against measurement (Sakano et al., arXiv:1205.3005)."}, "notes": ["The bands, and so the gap, were made self-consistent with spin–orbit coupling, with no atom moved.", "Coordinates of k are in the reciprocal axes of the conventional cell.", "The remaining notes are on the crystal's structure and ground state.", "The ground state's two gaps alone don't show whether spin–orbit coupling has inverted the bands.", "r²SCAN puts Cu's and Ag's filled d levels too high, so such a compound's gap is typically 0.6 to 1.1 eV too narrow, and can close."], "caution": "Some of these results are doubtful; see the notes after them.", "structure": {"cell": {"a": 5.722, "c": 11.01}, "sites": [["Ag", "2a", 0, 0, 0], ["Ag", "2c", 0, 0.5, 0.25], ["Au", "2b", 0, 0, 0.5], ["As", "2d", 0, 0.5, 0.75], ["S", "8g", 0.2195, 0.2724, 0.6335]], "relaxed_in": "r²SCAN", "starting_structure": "a calculated one from the Alexandria database"}, "values": {"r²SCAN_gap_without_the_coupling_eV": 0.26, "r²SCAN_gap_with_the_coupling_eV": 0.17, "valence_top_at": "near k = (0.01, 0, 0.01)", "conduction_bottom_at": "near k = (0.01, 0, 0.01)", "valence_spin_splitting_meV": 0, "valence_spin_splitting_coefficient_α_eV_Å": 0.15, "conduction_spin_splitting_meV": 10, "conduction_spin_splitting_coefficient_α_eV_Å": 0.86}, "ground_state": {"method": "r²SCAN", "program": "dft", "energy_above_hull_meV_per_atom": 93, "magnetic_order": "none"}, "notes_on_the_results": {"notes": ["In so narrow a gap the coupling may have inverted the bands, which this calculation doesn't check.", "r²SCAN's gap with the coupling, 0.17 eV, is well under HSE06's with spin–orbit coupling, 0.82, which can make the spin splittings many times too large.", "Without the coupling, the valence edge at Γ has three levels within 214 meV. With it, the second pair of levels there lies 135 meV lower than the first, and the third 301 meV lower. The closest fit to one threefold level has a split-off energy of 163 meV, with the reverse of the coupling's sign in p orbitals. That doesn't count as a value, since unrelated levels can fit an energy so far under their spread by chance.", "Without the coupling, the conduction edge isn't a threefold level that lies clear of the other bands, so it gets no split-off energy.", "Spins at the valence edge: the band's two branches lie within 1 meV of each other. Near Γ they part by 2αk, with a linear coefficient α of 0.15 eV Å across [0 0 1] and next to nothing along it. The two branches carry next to no spin. What they have is about 4% of a full spin, and its share on one axis, 50%, doesn't count.", "Spins at the conduction edge: the band's two branches lie 9.7 meV apart. The edge lies 0.006 Å⁻¹ from Γ, where time reversal makes them meet, and 2.2 meV lower than the band there. Near Γ they part by 2αk, with a linear coefficient α of 0.86 eV Å across [0 0 1] and next to nothing along it. The spins turn the opposite way to k as k goes round the point, in Dresselhaus's pattern. Their component along any one axis makes up at most 50% of their squared length, with each direction of k weighted by its splitting squared. Rashba's pattern makes up 0% of the spins' squared length, with the same weights."]}, "run_times": {"this_property": ["r²SCAN+SOC single point with band energies (8 atoms, 75 k-points, with a search for the band edges over many further k-points): 25 s on 16 vCPUs (AMD EPYC)."]}}